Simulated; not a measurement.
{"formula": "K2NaPbF6", "space_group": "P2_1/c", "property": "effective masses", "method": {"name": "r²SCAN without spin–orbit coupling or phonons, as the bare bands' conductivity masses, averaged over each edge's carriers at 300 K", "program": "The DFT code and BoltzTraP2 26.3.1"}, "notes": ["A carrier's mass is the harmonic mean over directions.", "The distance to the next band is the least at one k-point, among the states within 0.1 eV of the edge.", "The moments are held in their order, which a real crystal may have lost at 300 K. Another order, even of nearly the same energy, can halve or double a heavy mass.", "Coordinates of k are in the reciprocal axes of the conventional cell.", "The remaining notes are on the crystal's structure and ground state.", "r²SCAN can choose the wrong magnetic order, or give one to a crystal that really has none."], "caution": "Some of these results are doubtful; see the notes after them.", "values": {"electron_mass_mₑ": 4.1, "electron_masses_by_direction_mₑ": {"along b": 2.9, "along a": 3.4, "normal to the ab plane": 11}, "electron_density_of_states_mass_mₑ": 3.2, "effective_density_of_conduction_states_at_300_K_per_cm3": 1.4e+20, "conduction_bottom_at": "zone-boundary point k = (0, 0, 0.5)", "distance_to_the_next_conduction_band_of_its_spin_eV": "over 5", "hole_mass_mₑ": 8.4, "hole_masses_by_direction_mₑ": {"along b": 5.3, "along a": 7.1, "normal to the ab plane": 38}, "hole_density_of_states_mass_mₑ": 7.6, "effective_density_of_valence_states_at_300_K_per_cm3": 5.3e+20, "valence_top_at": "zone-boundary point k = (0.5, 0.5, 0)", "distance_to_the_next_valence_band_of_its_spin_eV": 2.88}, "structure": {"cell": {"a": 6.134, "b": 6.287, "c": 10.604, "beta": 124.77}, "sites": [["K", "4e", 0.2347, 0.049, 0.7484], ["Na", "2a", 0, 0, 0], ["Pb", "2d", 0.5, 0, 0.5], ["F", "4e", 0.1625, 0.2042, 0.4545], ["F", "4e", 0.2486, 0.7112, 0.4509], ["F", "4e", 0.3411, 0.0313, 0.2515]], "relaxed_in": "r²SCAN", "starting_structure": "a calculated one from the Alexandria database"}, "ground_state": {"method": "r²SCAN", "program": "dft", "energy_above_hull_meV_per_atom": 56, "magnetic_order": "antiferromagnetic"}, "notes_on_the_results": {"notes": ["Electrons, whose edge lies at the zone-boundary point k = (0, 0, 0.5): 2.92 mₑ along b, 3.41 along a and 11.1 normal to the ab plane, with a harmonic mean of 4.13. Their density-of-states mass, with all bands and valleys, is 3.21 mₑ. At the edge's own wavevector, the next band of its spin lies 5.32 eV higher. Among the states within 0.1 eV of the edge, that vertical distance falls to about 5.08 eV.", "The gap of these bands, 0.42 eV, is well under HSE06's, 1.31, so their edges may be other states than the real ones, or have other shapes.", "The remaining notes are on the crystal's structure and ground state.", "In r²SCAN, a gap as narrow as this crystal's is often half the real one, or less.", "By the formula's charges, its Pb has a partly filled s shell, so in the real crystal those ions may split into two valences, and have no moments. In our tests the lowest forms of BaBiO₃, SrBiO₃ and BiO₂ had two Bi sites and no moments."], "on_the_method": {"known_error": "We have no test on magnets or on bands as narrow as its electrons' and holes', whose masses depend strongly on the functional, and whose real carriers often hop as small polarons."}}, "run_times": {"this_property": ["r²SCAN single point with band energies, 4 runs (20 atoms, 120 k-points, spin-polarised): from 66 s (bands at 320 k-points) to 1.9 min (bands at 76 k-points) on 16 vCPUs (Intel Xeon), summing to 5.7 min.", "BoltzTraP2, band interpolation and Boltzmann transport (20 atoms, 4 bands, 340 irreducible k-points): 3 s on 4 vCPUs (AMD EPYC).", "Together these used 91 vCPU-minutes."]}}